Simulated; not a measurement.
{"material": "amorphous Sb₃₂Te₆₈", "nominal_atomic_percent": {"Sb": 32.0, "Te": 68.0}, "how_its_cells_were_made": "A learned potential (a NEP) cooled 6 melts of about 100 atoms (starting temperature 1200 K) at 2.1 to 6.3 K/ps, under 0.3 GPa, and another, PET-MAD, annealed them. VASP, in r²SCAN+rVV10 without spin, then relaxed each glass's atoms and volume at 0 K. The melts were cooled under a load, which was chosen to bring six trial glasses near their measured densities. So fast a quench leaves more disorder than a real glass has, and the composition may really crystallise or unmix.", "remarks": ["Some of these results are doubtful; see the notes after them."], "cell": "Number 3 of 5. One cell's values scatter about the glass's.", "atoms_in_the_cell": {"Sb": 32, "Te": 68}, "structure": {"method": "A learned potential's quench, last relaxed in r²SCAN+rVV10 by our DFT code.", "cubic_cell_side_angstrom": 15.253, "positions_angstrom": {"Sb": [[6.68, 5.19, 4.02], [6.55, 1.7, 12.84], [10.41, 5.43, 4.14], [15.22, 4.36, 12.17], [15.09, 12.72, 10.29], [13.62, 6.94, 5.9], [10.07, 14.85, 2.55], [1.33, 2.71, 0.78], [14.04, 10.6, 7.28], [10.23, 9.5, 5.61], [12.48, 12.13, 14.38], [2.28, 6.34, 9.97], [15.11, 3.45, 8.07], [4.06, 15.12, 9.33], [2.11, 7.55, 15.16], [10.64, 13.56, 6.54], [3.12, 9.87, 7.73], [1.94, 1.79, 5.09], [6.34, 1.13, 5.71], [7.93, 11.58, 0.19], [6.23, 7.31, 8.89], [4.93, 9.61, 1.94], [9.25, 3.62, 7.43], [8.09, 5.94, 12.74], [10.95, 2.82, 12.93], [12.07, 6.72, 11.73], [7.53, 2.66, 1.42], [5.16, 8.47, 12.72], [14.25, 10.35, 2.22], [8.92, 10.45, 11.61], [14.8, 14.95, 13.49], [6.74, 12.26, 7.4]], "Te": [[3.21, 12.68, 10.47], [2.34, 6.21, 2.95], [0.1, 0.78, 7.19], [2.42, 3.59, 9.3], [3.59, 3.63, 2.75], [5.8, 3.74, 14.71], [2.89, 1.88, 12.36], [8.12, 13.41, 5.16], [11.38, 0.2, 11.79], [12.23, 12.36, 9.69], [9.65, 0.86, 8.28], [0.05, 0.26, 10.75], [5.17, 5.84, 11.09], [2.44, 14.15, 3.09], [4.23, 14.34, 6.64], [4.73, 7.36, 4.15], [5.79, 12.97, 12.11], [8.86, 7.4, 10.44], [11.76, 8.26, 7.63], [4.83, 11.24, 14.59], [10.45, 12.21, 1.61], [3.39, 7.01, 7.44], [6.26, 2.76, 8.37], [8.54, 0.85, 14.72], [12.65, 9.48, 0.01], [8.31, 6.62, 1.87], [2.44, 8.9, 12.61], [12.25, 4.09, 10.71], [12.09, 7.72, 3.57], [8.76, 2.7, 4.81], [0.8, 4.38, 5.58], [15.08, 5.07, 1.52], [2.48, 4.41, 13.68], [0.79, 12.7, 6.92], [13.52, 3.77, 3.49], [5.6, 0.97, 2.69], [0.29, 9.36, 9.63], [11.38, 3.22, 1.73], [12.04, 0.66, 0.84], [11.96, 4.22, 6.37], [15.18, 11.97, 13.0], [5.37, 10.31, 5.83], [8.93, 9.2, 14.13], [0.42, 9.0, 5.5], [6.8, 14.78, 10.11], [9.11, 10.7, 8.05], [0.24, 0.81, 2.98], [11.76, 10.37, 11.58], [5.49, 13.71, 0.77], [10.64, 5.93, 14.05], [7.77, 9.29, 2.51], [12.1, 11.57, 4.99], [4.9, 7.17, 0.08], [5.24, 12.31, 3.24], [12.27, 0.71, 9.21], [11.9, 15.25, 4.64], [4.82, 3.59, 6.11], [5.25, 9.86, 9.74], [14.21, 13.01, 1.27], [2.31, 0.01, 14.3], [1.22, 11.91, 4.25], [14.4, 6.76, 13.36], [14.69, 6.75, 9.13], [8.4, 6.5, 5.9], [8.48, 3.35, 11.39], [14.13, 2.58, 14.11], [1.71, 10.05, 1.3], [8.64, 13.06, 13.03]]}}, "density": {"method": "The volume that VASP's r²SCAN+rVV10 gave after the learned potential's quench.", "known_error": "It was about 4% under the measured density in 32 chalcogenide glasses and films.", "g_per_cm3": 5.88}, "thermal_conductivity": {"method": "Calculated by the harmonic theory of Allen and Feldman, in r²SCAN+rVV10 without spin, by our plane-wave PAW DFT code. That relaxed the cell's atoms again at its volume, to 0.003 eV/Å, and found its force constants by perturbation theory, at 300 eV and Γ. They were interpolated to 4×4×4 wavevectors, with the long-ranged forces of the Born charges. A mode's diffusivity sums its couplings to the others by the heat flux, and we gave that sum's delta function a Gaussian's standard deviation of 0.26 meV, which is four spacings of the lower half of the modes. The modes have Bose–Einstein statistics, and the structure is frozen at every temperature. Anharmonicity, the long free paths of sound waves, any electrons' heat and a film's interfaces are left out.", "known_error": "It usually reads low, and it failed its check on changes. For about 35 chalcogenide glasses and films at room temperature, it gave a median of about 0.75 of the measured value, and 0.6 to 1.15 for eight in ten. Most bulk selenides read about 0.7, as did Ge₂Sb₂Te₅, the best-measured film, while one laboratory's films and two Te-rich glasses mostly read high. It followed the changes among bulk Ge–Ga–Se glasses, but among like tellurides it did worse than assuming none. Other temperatures are unchecked, and many such glasses soften or crystallise below 600 K.", "cautions": ["Some of these results are doubtful; see the notes after them."], "at_300_k_w_per_m_k": 0.164, "along_x_y_and_z_at_300_k_w_per_m_k": [0.166, 0.176, 0.15], "by_temperature_w_per_m_k": {"100 K": 0.153, "150 K": 0.16, "200 K": 0.162, "250 K": 0.163, "300 K": 0.164, "400 K": 0.165, "500 K": 0.165, "600 K": 0.165}, "notes_on_the_results": {"cautions": ["In this cell, some interpolated modes away from Γ are imaginary, and are left out."]}}, "dielectric_response": {"method": "Perturbation theory in r²SCAN+rVV10 by our DFT code, on one shifted k-point, with the ions' part from the harmonic modes at Γ. One soft mode can dominate that part in a cell.", "known_error": "These weren't checked against measurements, and defect levels in a quenched cell's gap can inflate them. In 99 chalcogenide cells the electronic constant was a median 6% above that of a method in VASP, and the static one 9%. In this cell, the program warned that the k-points may be too few for this response.", "electronic_dielectric_constant": 22.1, "static_dielectric_constant": 61.7, "mean_born_charges_e": {"Sb": 3.69, "Te": -1.74}}, "notes_on_the_results": {"remarks": ["5 of the 6 melts showed Bragg peaks at first, and ended amorphous only when cooled again, faster.", "1 of the 6 melts ended with crystallites or stacked layers, and is left out."]}, "run_times": ["r²SCAN+rVV10 relaxation, perturbation theory with a field and Allen–Feldman sums in our DFT code (100 atoms): 3,370 s on 16 vCPUs (AMD EPYC)."]}